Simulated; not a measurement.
{"formula": "SrMg14CoO16", "space_group": "Pmmm", "property": "effective masses", "method": {"name": "r²SCAN+U without spin–orbit coupling or phonons, as the bare bands' conductivity masses, averaged over each edge's carriers at 300 K", "program": "The DFT code and BoltzTraP2 26.3.1"}, "notes": ["A carrier's mass is the harmonic mean over directions.", "The distance to the next band is the least at one k-point, among the states within 0.1 eV of the edge.", "The moments are held in their order, which a real crystal may have lost at 300 K. Another order, even of nearly the same energy, can halve or double a heavy mass.", "Values are capped at 50 mₑ. A heavier mass is only rough, and the interpolation's noise can make it far too light.", "The calculated cell is nearly 32 copies of a smaller one. That folds the bands, so the next band can be the same one, brought from another wavevector.", "These masses can depend strongly on the U, and with the same U two codes differed by a quarter in one of our tests. Real carriers in such a crystal may hop as small polarons, which are left out.", "The remaining notes are on the crystal's structure and ground state.", "In our tests on oxides, the gap in r²SCAN with a U missed measured ones by 0.5 eV on average, and was about as often too wide as too narrow.", "r²SCAN+U can choose the wrong magnetic order, or give one to a crystal that really has none."], "caution": "Some of these results are doubtful; see the notes after them.", "values": {"electron_mass_mₑ": "over 50", "electron_masses_by_direction_mₑ": {"along b": 45, "along a": "over 50", "along c": "over 50"}, "electron_density_of_states_mass_mₑ": 17, "effective_density_of_conduction_states_at_300_K_per_cm3": 1.8e+21, "distance_to_the_next_conduction_band_of_its_spin_eV": 0.41, "hole_mass_mₑ": 6.4, "hole_masses_by_direction_mₑ": {"along a": 2.8, "along b": 10, "along c": "over 50"}, "hole_density_of_states_mass_mₑ": 12, "effective_density_of_valence_states_at_300_K_per_cm3": 1e+21, "distance_to_the_next_valence_band_of_its_spin_eV": 0.0}, "structure": {"cell": {"a": 4.344, "b": 8.541, "c": 8.575}, "sites": [["Sr", "1a", 0, 0, 0], ["Mg", "1c", 0, 0, 0.5], ["Mg", "1g", 0, 0.5, 0.5], ["Mg", "2o", 0.5, 0.2599, 0], ["Mg", "2p", 0.5, 0.2517, 0.5], ["Mg", "2s", 0.5, 0, 0.2598], ["Mg", "2t", 0.5, 0.5, 0.2507], ["Mg", "4u", 0, 0.2561, 0.2565], ["Co", "1e", 0, 0.5, 0], ["O", "1b", 0.5, 0, 0], ["O", "1d", 0.5, 0, 0.5], ["O", "1f", 0.5, 0.5, 0], ["O", "1h", 0.5, 0.5, 0.5], ["O", "2m", 0, 0.2706, 0], ["O", "2n", 0, 0.2537, 0.5], ["O", "2q", 0, 0, 0.2718], ["O", "2r", 0, 0.5, 0.2592], ["O", "4v", 0.5, 0.2504, 0.2496]], "relaxed_in": "r²SCAN+U (U = 2.3 eV on Co)", "starting_structure": "a calculated one from the Materials Project"}, "ground_state": {"method": "r²SCAN+U", "program": "dft", "energy_above_hull_meV_per_atom": 99, "magnetic_order": "antiferromagnetic"}, "notes_on_the_results": {"notes": ["Electrons: 45.3 mₑ along b, 170 along a and 6600 along c, with a harmonic mean of 110. Their density-of-states mass, with all bands and valleys, is 17.2 mₑ. At the edge's own wavevector, the next band of its spin lies 0.41 eV higher. Among the states within 0.1 eV of the edge, that vertical distance is no smaller.", "Holes: 2.75 mₑ along a, 10.1 along b and 150 along c, with a harmonic mean of 6.39. Their density-of-states mass, with all bands and valleys, is 11.8 mₑ. At the edge's own wavevector, the next band of its spin lies 0.17 eV lower. Among the states within 0.1 eV of the edge, that vertical distance falls to zero."], "on_the_method": {"known_error": "We have no test on magnets or on bands as narrow as its electrons' and holes', whose masses depend strongly on the functional and the U, and whose real carriers often hop as small polarons."}}, "run_times": {"this_property": ["r²SCAN+U single point with band energies, 10 runs (64 atoms, 72 k-points, spin-polarised): from 60 s (bands at 1 k-point) to 6.1 min (bands at 160 k-points) on 16 vCPUs, summing to 37 min.", "BoltzTraP2, band interpolation and Boltzmann transport (64 atoms, 12 bands, 560 irreducible k-points): 22 s on 4 vCPUs (AMD EPYC).", "Together these used 9.8 vCPU-hours."]}}